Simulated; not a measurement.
{"formula": "C14H10Cl2O2", "space_group": "P-1", "property": "electric field gradients and quadrupole couplings", "method": {"name": "r²SCAN+rVV10", "program": "dft", "known_error": "In our tests on 74 crystals, 83 quadrupole couplings of various elements lay typically 10% from the measured ones, and within 25% four times in five, though small ones can be far off."}, "notes": ["The gradients are for atoms at rest. Vzz is the tensor's principal value of largest size. A coupling is the size of eQVzz/h, for the isotope's tabulated quadrupole moment Q (Stone, IAEA, INDC(NDS)-0833, 2021). A site's number counts its element's sites in the structure's order.", "Our tests had no ²H. Where water or a CH₃, NH₃ or NH₄ group turns, a measured coupling is an average, and can be far smaller.", "The remaining notes are on the crystal's structure and ground state.", "In a crystal of molecules, the gap in r²SCAN+rVV10 was typically 35 to 45% narrower than by G₀W₀ in our tests."], "caution": "Some of these results are doubtful; see the notes after them.", "structure": {"cell": {"a": 7.103, "b": 7.721, "c": 10.701, "alpha": 94.88, "beta": 102.61, "gamma": 91.3}, "sites": [["C", "2i", 0.0094, 0.1669, 0.2084], ["C", "2i", 0.0359, 0.1044, 0.6901], ["C", "2i", 0.0246, 0.4704, 0.1655], ["C", "2i", 0.0234, 0.7989, 0.4145], ["C", "2i", 0.1078, 0.2998, 0.5389], ["C", "2i", 0.1008, 0.0037, 0.2558], ["C", "2i", 0.113, 0.3234, 0.2128], ["C", "2i", 0.1716, 0.5394, 0.8903], ["C", "2i", 0.1877, 0.8402, 0.8497], ["C", "2i", 0.2327, 0.1125, 0.7494], ["C", "2i", 0.2779, 0.6951, 0.899], ["C", "2i", 0.3018, 0.3053, 0.5993], ["C", "2i", 0.2926, 0.0147, 0.866], ["C", "2i", 0.365, 0.2123, 0.7052], ["H", "2i", 0.0569, 0.3718, 0.4565], ["H", "2i", 0.0388, 0.8623, 0.0908], ["H", "2i", 0.1102, 0.5899, 0.1713], ["H", "2i", 0.234, 0.0356, 0.3274], ["H", "2i", 0.2395, 0.425, 0.9285], ["H", "2i", 0.2362, 0.0457, 0.0407], ["H", "2i", 0.4035, 0.383, 0.5633], ["H", "2i", 0.4308, 0.7049, 0.9437], ["H", "2i", 0.4489, -0.0004, 0.887], ["H", "2i", 0.5167, 0.2163, 0.7529], ["O", "2i", 0.16, 0.9028, 0.1503], ["O", "2i", 0.2407, 0.1206, 0.9715], ["Cl", "2i", 0.2662, 0.7964, 0.4899], ["Cl", "2i", 0.361, 0.3381, 0.2758]], "relaxed_in": "r²SCAN+rVV10", "starting_structure": "a measured one from the Crystallography Open Database"}, "values": {"sites": {"C1": {"Vzz_1e21_V_per_m2": 1.93, "asymmetry": 0.34}, "C2": {"Vzz_1e21_V_per_m2": 1.86, "asymmetry": 0.39}, "C3": {"Vzz_1e21_V_per_m2": 2.64, "asymmetry": 0.31}, "C4": {"Vzz_1e21_V_per_m2": -3.49, "asymmetry": 0.7}, "C5": {"Vzz_1e21_V_per_m2": 2.55, "asymmetry": 0.32}, "C6": {"Vzz_1e21_V_per_m2": 3.89, "asymmetry": 0.45}, "C7": {"Vzz_1e21_V_per_m2": -3.48, "asymmetry": 0.75}, "C8": {"Vzz_1e21_V_per_m2": 3.25, "asymmetry": 0.08}, "C9": {"Vzz_1e21_V_per_m2": 2.5, "asymmetry": 0.39}, "C10": {"Vzz_1e21_V_per_m2": 2.51, "asymmetry": 0.42}, "C11": {"Vzz_1e21_V_per_m2": 2.89, "asymmetry": 0.11}, "C12": {"Vzz_1e21_V_per_m2": 3.25, "asymmetry": 0.07}, "C13": {"Vzz_1e21_V_per_m2": 3.76, "asymmetry": 0.14}, "C14": {"Vzz_1e21_V_per_m2": 2.89, "asymmetry": 0.1}, "H1": {"Vzz_1e21_V_per_m2": 2.87, "asymmetry": 0.06, "isotope": "2H", "quadrupole_coupling_size_MHz": 0.199, "highest_NQR_line_MHz": 0.152}, "H2": {"Vzz_1e21_V_per_m2": 3.53, "asymmetry": 0.14, "isotope": "2H", "quadrupole_coupling_size_MHz": 0.244, "highest_NQR_line_MHz": 0.192}, "H3": {"Vzz_1e21_V_per_m2": 2.82, "asymmetry": 0.07, "isotope": "2H", "quadrupole_coupling_size_MHz": 0.195, "highest_NQR_line_MHz": 0.149}, "H4": {"Vzz_1e21_V_per_m2": 2.65, "asymmetry": 0.04, "isotope": "2H", "quadrupole_coupling_size_MHz": 0.183, "highest_NQR_line_MHz": 0.139}, "H5": {"Vzz_1e21_V_per_m2": 2.81, "asymmetry": 0.06, "isotope": "2H", "quadrupole_coupling_size_MHz": 0.194, "highest_NQR_line_MHz": 0.149}, "H6": {"Vzz_1e21_V_per_m2": 3.32, "asymmetry": 0.15, "isotope": "2H", "quadrupole_coupling_size_MHz": 0.23, "highest_NQR_line_MHz": 0.181}, "H7": {"Vzz_1e21_V_per_m2": 2.9, "asymmetry": 0.05, "isotope": "2H", "quadrupole_coupling_size_MHz": 0.2, "highest_NQR_line_MHz": 0.153}, "H8": {"Vzz_1e21_V_per_m2": 2.81, "asymmetry": 0.07, "isotope": "2H", "quadrupole_coupling_size_MHz": 0.194, "highest_NQR_line_MHz": 0.149}, "H9": {"Vzz_1e21_V_per_m2": 2.64, "asymmetry": 0.03, "isotope": "2H", "quadrupole_coupling_size_MHz": 0.183, "highest_NQR_line_MHz": 0.138}, "H10": {"Vzz_1e21_V_per_m2": 2.79, "asymmetry": 0.07, "isotope": "2H", "quadrupole_coupling_size_MHz": 0.193, "highest_NQR_line_MHz": 0.148}, "O1": {"Vzz_1e21_V_per_m2": -16.3, "asymmetry": 0.91, "isotope": "17O", "quadrupole_coupling_size_MHz": 10.1, "highest_NQR_line_MHz": 2.71}, "O2": {"Vzz_1e21_V_per_m2": -15.9, "asymmetry": 0.98, "isotope": "17O", "quadrupole_coupling_size_MHz": 9.85, "highest_NQR_line_MHz": 2.61}, "Cl1": {"Vzz_1e21_V_per_m2": 34.8, "asymmetry": 0.12, "Vzz_axis": "towards a neighbouring C", "isotope": "35Cl", "quadrupole_coupling_size_MHz": 68.8, "highest_NQR_line_MHz": 34.5}, "Cl2": {"Vzz_1e21_V_per_m2": 34.6, "asymmetry": 0.12, "Vzz_axis": "towards a neighbouring C", "isotope": "35Cl", "quadrupole_coupling_size_MHz": 68.4, "highest_NQR_line_MHz": 34.3}}}, "ground_state": {"method": "r²SCAN+rVV10", "program": "dft", "energy_above_hull_meV_per_atom": 224, "magnetic_order": "none"}, "notes_on_the_results": {"notes": ["By Löwdin's projections, Cl1's p orbital along the axis of Vzz holds 1.28 electrons, and the two across it 1.94 each on average; Cl2's p orbital along the axis of Vzz holds 1.28 electrons, and the two across it 1.93 each on average. These counts move charge from anions to cations, so they compare only between sites with like neighbours, and to about 0.03 electron. In our tests such counts followed large changes of a gradient, but not always those of about 10%.", "Where the asymmetry is near 1, Vzz's sign and axis say little.", "The remaining notes are on the crystal's structure and ground state.", "Its volume ends 6% smaller than in the measured structure from which it began. The calculation leaves out thermal and zero-point expansion."]}, "run_times": {"this_property": ["r²SCAN+rVV10 single point with electric field gradients (56 atoms, 72 k-points): 21 s on 16 vCPUs (AMD EPYC).", "r²SCAN+rVV10 single point (56 atoms, 72 k-points): 35 s on 16 vCPUs (AMD EPYC).", "Together these used 15 vCPU-minutes."]}}